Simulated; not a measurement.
{"material": "amorphous Nd₂O₃ on monolayer MoSe₂", "family": "amorphous insulators on monolayer channels", "design": {"channel": "MoSe2", "host": "Nd", "guest": null, "share": 0.4, "nitrogen": 0}, "what": "one periodic stack of partly crystallised Nd₂O₃ and monolayer MoSe₂, with two interfaces", "formula": "Mo12Nd44H8O70Se24", "method": "A stack is periodic, with one perfect trigonal prismatic sheet of 12 formula units between the two faces of a film of the insulator. The film was melted and quenched alone by the learned potential PET-MAD, with every mass set to 25 u, and four hydrogens on each face, which extra anions balance (two H₂O in an oxide). Restraints kept it within 21 Å, the anions apart, and each hydrogen on an anion near its face. That potential, with D3's dispersion, laid the sheet on the film and set the stack's height. Then r²SCAN+rVV10 relaxed its atoms for up to about eight steps at Γ, and r²SCAN at one other k-point lined up the sheet and the film's middle by the potentials at their atoms. The insulator's edges are medians over 6 cells of the glass alone, which PET-MAD quenched and r²SCAN relaxed. They are from PBE0 with 1/ε∞ of exact exchange, in one snapshot of PET-MAD's zero-point and 300 K vibrations. The sheet is cut from the 2H crystal, as r²SCAN+rVV10 relaxes that. Its edges are the free sheet's in HSE06, each moved as spin–orbit coupling moves r²SCAN's. The code is our DFT code, but for the crystal, the spin–orbit shifts and the glass's ε∞, which are VASP's.", "check_against_measurements": {"summary": "This method failed its check, against 20 barriers for holes by photoemission on MoS₂ and WS₂ of one or more layers. A change of insulator was 1.31 eV off (root mean square), where 0.5 was allowed and predicting no change gives 1.28. The values were 1.0 eV off, and the worst, one each of TiO₂ and ZnO, 2.5 eV. Three changes of channel on silica were 0.95 eV off, against 0.57. Six conduction edges by internal photoemission were from 0.4 eV too low to 1.4 eV too high. These figures are from before hydrogen was tethered to the anions in the melt. The channel's gap, which the barrier for electrons subtracts, is unchecked, as are the density, the permittivity and the bonds.", "properties": {}}, "known_limit": "Where our DFT code holds a lanthanide's 4f shell in the core, it uses pslibrary's PAW files with an added f projector. That projector was set by agreement with VASP, so a repeat in VASP isn't wholly independent.", "caveats": ["The barriers rest on the dipoles of the film's faces, which the potential and the assumed amount of hydrogen set, and the standard errors leave that out. The potential feels no long-range field, and nothing keeps a film unpolarised. So a stack's barriers are for the film's middle, between faces whose own can differ by 2 eV. An insulator that is grown on a sheet may meet it quite differently, and its screening of the sheet's gap isn't included.", "A stack has a gap if r²SCAN gives it over 0.3 eV at its one k-point. The others are averaged in, and the mean is unsound if they are the majority.", "The learned potential treated Nd as La. DFT has Nd with its 4f shell in the core, so the edges leave out any 4f levels.", "By our own rule, a cell is partly crystallised if its cations' strongest Bragg peak is over half a perfect crystal's. Glassy ones have 0.15 to 0.4 of it, and some lie between.", "The hybrid's gaps of these glasses can miss those of real films by about 2 eV either way. Silica's is 9.9 eV against a measured 8.9 (Afanas'ev and Stesmans, 2000).", "The quick quench leaves defects in some films, such as molecules of water, or silicon with under four anions."], "caution": "Some of these results are doubtful; see the notes after them.", "this_stack": {"electron_barrier_ev": 3.094, "hole_barrier_ev": 0.059, "r2scan_gap_at_one_k_point_ev": 0.957}, "mean_of_all_stacks": {"electron_barrier_ev": 3.216, "hole_barrier_ev": -0.063, "percent_with_a_gap": 87.5}, "partly_crystallised": true, "strongest_bragg_peak_of_the_cations": 0.713, "closest_pair_across_without_hydrogen": {"atoms": "Se–O", "angstrom": 2.98}, "hydrogens_on_no_anion": 0, "oxygens_with_two_or_more_hydrogens": 0, "quench_ps": 15.3, "structure_from_learned_potential": {"lattice_angstrom": [[11.46, 0.0, 0.0], [-5.73, 9.924, 0.0], [0.0, 0.0, 25.131]], "sites_fractional": [["Mo", 0.163, 0.6535, 0.067], ["Se", 0.829, 0.3201, 0.0012], ["Se", 0.8305, 0.3201, 0.1337], ["Mo", 0.3272, 0.9866, 0.0688], ["Se", 0.9958, 0.6538, 0.0015], ["Se", 0.9966, 0.6572, 0.1315], ["Mo", 0.1627, 0.1536, 0.067], ["Se", 0.8294, 0.8201, 0.9993], ["Se", 0.8279, 0.8201, 0.1333], ["Mo", 0.328, 0.4851, 0.0655], ["Se", 0.997, 0.1537, 0.0005], ["Se", 0.9958, 0.1531, 0.1329], ["Mo", 0.4958, 0.8214, 0.0662], ["Se", 0.1615, 0.4866, 0.0002], ["Se", 0.1642, 0.4863, 0.1319], ["Mo", 0.4944, 0.3189, 0.068], ["Se", 0.1634, 0.9873, 0.0011], ["Se", 0.1599, 0.9872, 0.1336], ["Mo", 0.6651, 0.6554, 0.0666], ["Se", 0.3301, 0.3189, 0.0005], ["Se", 0.3291, 0.3215, 0.1325], ["Mo", 0.8316, 0.9859, 0.0662], ["Se", 0.4965, 0.6543, 0.0008], ["Se", 0.4947, 0.6519, 0.1299], ["Mo", 0.6629, 0.1547, 0.0678], ["Se", 0.3285, 0.8225, 0.0017], ["Se", 0.3292, 0.8195, 0.1337], ["Mo", 0.8304, 0.4862, 0.0679], ["Se", 0.493, 0.1508, 0.0036], ["Se", 0.4955, 0.1535, 0.1344], ["Mo", 0.9945, 0.8224, 0.0667], ["Se", 0.6636, 0.4842, 0.0032], ["Se", 0.6626, 0.488, 0.1327], ["Mo", 0.9961, 0.3196, 0.0669], ["Se", 0.6639, 0.9895, 0.0013], ["Se", 0.6647, 0.9864, 0.1308], ["O", 0.606, 0.2319, 0.8875], ["O", 0.4682, 0.3015, 0.6024], ["O", 0.7592, 0.486, 0.6328], ["Nd", 0.537, 0.8093, 0.2413], ["Nd", 0.7737, 0.9795, 0.8288], ["O", 0.0182, 0.7338, 0.6009], ["O", 0.7007, 0.2505, 0.7041], ["Nd", 0.5207, 0.434, 0.2639], ["O", 0.3843, 0.2514, 0.7453], ["Nd", 0.9432, 0.6548, 0.6883], ["O", 0.2031, 0.2797, 0.4689], ["Nd", 0.0678, 0.7747, 0.3996], ["O", 0.9894, 0.4211, 0.7672], ["O", 0.5848, 0.5087, 0.3525], ["O", 0.5721, 0.0286, 0.3865], ["O", 0.3822, 0.6426, 0.777], ["Nd", 0.6762, 0.8021, 0.4746], ["Nd", 0.3812, 0.4198, 0.3996], ["Nd", 0.1689, 0.4561, 0.2823], ["Nd", 0.651, 0.2512, 0.6042], ["O", 0.725, 0.7946, 0.6351], ["O", 0.2583, 0.4001, 0.5802], ["Nd", 0.0428, 0.089, 0.4252], ["O", 0.4713, 0.5074, 0.671], ["Nd", 0.8187, 0.4116, 0.3049], ["O", 0.9453, 0.8977, 0.8541], ["O", 0.4582, 0.1357, 0.4641], ["O", 0.2808, 0.8771, 0.351], ["O", 0.3402, 0.9096, 0.7753], ["O", 0.2511, 0.1682, 0.3644], ["Nd", 0.6028, 0.3989, 0.7131], ["O", 0.9641, 0.6408, 0.4748], ["Nd", 0.1571, 0.7718, 0.2713], ["Nd", 0.0185, 0.4281, 0.4117], ["O", 0.0312, 0.5938, 0.3435], ["Nd", 0.7264, 0.5183, 0.4481], ["O", 0.8859, 0.1811, 0.4254], ["O", 0.3249, 0.6983, 0.2792], ["O", 0.2555, 0.7228, 0.4463], ["O", 0.9565, 0.3119, 0.3173], ["Nd", 0.3996, 0.7617, 0.3732], ["O", 0.161, 0.6751, 0.6873], ["O", 0.3035, 0.0313, 0.2623], ["Nd", 0.135, 0.0963, 0.2874], ["O", 0.0375, 0.0901, 0.7605], ["O", 0.9177, 0.2079, 0.8442], ["O", 0.4626, 0.793, 0.6696], ["Nd", 0.4572, 0.6456, 0.8621], ["O", 0.0881, 0.9033, 0.692], ["Nd", 0.2693, 0.5704, 0.6458], ["O", 0.1353, 0.9532, 0.4577], ["O", 0.2745, 0.7235, 0.5683], ["Nd", 0.9168, 0.9603, 0.6832], ["Nd", 0.58, 0.7097, 0.7216], ["Nd", 0.1905, 0.6628, 0.7787], ["O", 0.6313, 0.084, 0.8065], ["Nd", 0.6843, 0.1684, 0.4631], ["O", 0.0632, 0.4339, 0.503], ["O", 0.8227, 0.7529, 0.4101], ["O", 0.6674, 0.4192, 0.8002], ["Nd", 0.6073, 0.905, 0.5974], ["Nd", 0.7897, 0.3035, 0.8188], ["O", 0.7854, 0.5778, 0.2625], ["Nd", 0.799, 0.656, 0.8233], ["Nd", 0.0194, 0.2381, 0.5532], ["O", 0.3094, 0.3979, 0.8494], ["O", 0.9379, 0.0231, 0.3361], ["Nd", 0.9603, 0.5328, 0.5546], ["O", 0.7577, 0.6819, 0.52], ["O", 0.3056, 0.0768, 0.8552], ["O", 0.5806, 0.2766, 0.2938], ["Nd", 0.5437, 0.0086, 0.7224], ["Nd", 0.154, 0.9701, 0.7864], ["O", 0.6277, 0.8459, 0.3262], ["Nd", 0.6063, 0.5642, 0.589], ["O", 0.0166, 0.7237, 0.785], ["O", 0.5043, 0.4321, 0.4797], ["Nd", 0.3541, 0.2284, 0.5189], ["Nd", 0.7761, 0.0865, 0.3388], ["O", 0.4727, 0.6551, 0.435], ["O", 0.5977, 0.5398, 0.8864], ["O", 0.7317, 0.9667, 0.7295], ["Nd", 0.9322, 0.2796, 0.6842], ["O", 0.7941, 0.1495, 0.601], ["O", 0.6611, 0.7413, 0.8105], ["Nd", 0.2776, 0.2758, 0.6632], ["Nd", 0.2503, 0.8782, 0.6346], ["O", 0.9182, 0.0037, 0.5082], ["O", 0.5993, 0.6593, 0.2485], ["Nd", 0.3093, 0.576, 0.5081], ["O", 0.2384, 0.9945, 0.5602], ["O", 0.5733, 0.9528, 0.5066], ["O", 0.2821, 0.3374, 0.2726], ["O", 0.272, 0.7164, 0.8724], ["O", 0.6636, 0.0556, 0.2545], ["O", 0.0199, 0.53, 0.2394], ["O", 0.7427, 0.3615, 0.5199], ["O", 0.5244, 0.6948, 0.5489], ["O", 0.7823, 0.3689, 0.3986], ["O", 0.173, 0.3798, 0.7041], ["O", 0.575, 0.8769, 0.8797], ["Nd", 0.4329, 0.1095, 0.3554], ["O", 0.042, 0.1503, 0.6349], ["Nd", 0.4453, 0.9774, 0.865], ["O", 0.0275, 0.8499, 0.3054], ["Nd", 0.1215, 0.3067, 0.7976], ["O", 0.2355, 0.4949, 0.3707], ["Nd", 0.9922, 0.8533, 0.5314], ["Nd", 0.7765, 0.7557, 0.3213], ["O", 0.4913, 0.0313, 0.6288], ["O", 0.0222, 0.4237, 0.6188], ["O", 0.7542, 0.6403, 0.7307], ["Nd", 0.3411, 0.9097, 0.4994], ["Nd", 0.4434, 0.3037, 0.8435], ["H", 0.3693, 0.0805, 0.2351], ["H", 0.6597, 0.116, 0.229], ["H", 0.8195, 0.6163, 0.228], ["H", 0.9983, 0.5087, 0.2024], ["H", 0.6253, 0.2552, 0.9244], ["H", 0.9827, 0.9213, 0.8894], ["H", 0.6087, 0.5335, 0.9241], ["H", 0.2161, 0.6908, 0.9036]]}, "structure_after_r2scan": {"lattice_angstrom": [[11.46, 0.0, 0.0], [-5.73, 9.924, 0.0], [0.0, 0.0, 25.131]], "sites_fractional": [["Mo", 0.1089, 0.601, 0.0653], ["Se", 0.7763, 0.2678, 0.9994], ["Se", 0.777, 0.2687, 0.132], ["Mo", 0.2758, 0.9352, 0.0656], ["Se", 0.942, 0.6006, 0.9986], ["Se", 0.9414, 0.6031, 0.1305], ["Mo", 0.1098, 0.1021, 0.0648], ["Se", 0.7757, 0.7687, 0.9979], ["Se", 0.7766, 0.7688, 0.131], ["Mo", 0.2766, 0.4346, 0.0647], ["Se", 0.9428, 0.1018, 0.9984], ["Se", 0.9427, 0.1011, 0.1312], ["Mo", 0.4435, 0.7691, 0.0647], ["Se", 0.1094, 0.4346, 0.9987], ["Se", 0.1103, 0.4337, 0.1308], ["Mo", 0.4411, 0.2671, 0.0657], ["Se", 0.1103, 0.9357, 0.9986], ["Se", 0.1082, 0.9347, 0.1312], ["Mo", 0.6099, 0.6027, 0.0651], ["Se", 0.2766, 0.268, 0.9983], ["Se", 0.2752, 0.268, 0.1316], ["Mo", 0.7759, 0.9347, 0.0647], ["Se", 0.4434, 0.6026, 0.9983], ["Se", 0.4429, 0.6019, 0.1311], ["Mo", 0.6096, 0.1016, 0.0658], ["Se", 0.2756, 0.7688, 0.9995], ["Se", 0.2761, 0.7683, 0.1316], ["Mo", 0.776, 0.4344, 0.0656], ["Se", 0.4423, 0.1006, 0.9994], ["Se", 0.4426, 0.1013, 0.132], ["Mo", 0.9423, 0.7689, 0.0643], ["Se", 0.6085, 0.4329, 0.0004], ["Se", 0.6087, 0.4353, 0.1318], ["Mo", 0.9428, 0.2679, 0.0652], ["Se", 0.6097, 0.9361, 0.9982], ["Se", 0.61, 0.9345, 0.1308], ["O", 0.6099, 0.2342, 0.8788], ["O", 0.4897, 0.3217, 0.6087], ["O", 0.7819, 0.5021, 0.6306], ["Nd", 0.5524, 0.8145, 0.2538], ["Nd", 0.7792, 0.9901, 0.826], ["O", 0.0459, 0.7472, 0.5952], ["O", 0.729, 0.2702, 0.7066], ["Nd", 0.5253, 0.4392, 0.2805], ["O", 0.4159, 0.2834, 0.7438], ["Nd", 0.9662, 0.6818, 0.6817], ["O", 0.2028, 0.2652, 0.4854], ["Nd", 0.077, 0.7767, 0.4068], ["O", 0.0103, 0.4418, 0.7661], ["O", 0.558, 0.4613, 0.3678], ["O", 0.5865, 0.0423, 0.389], ["O", 0.4129, 0.6821, 0.7677], ["Nd", 0.6916, 0.7744, 0.4733], ["Nd", 0.3731, 0.4216, 0.4156], ["Nd", 0.1779, 0.4724, 0.2948], ["Nd", 0.6771, 0.2653, 0.6069], ["O", 0.7771, 0.8304, 0.6294], ["O", 0.288, 0.4432, 0.5827], ["Nd", 0.0403, 0.0923, 0.4346], ["O", 0.4991, 0.5331, 0.6705], ["Nd", 0.8365, 0.4285, 0.3054], ["O", 0.9587, 0.9168, 0.8425], ["O", 0.4711, 0.1602, 0.4645], ["O", 0.3004, 0.9085, 0.3595], ["O", 0.356, 0.9309, 0.7636], ["O", 0.2646, 0.1833, 0.3767], ["Nd", 0.6298, 0.4248, 0.7085], ["O", 0.9583, 0.592, 0.4593], ["Nd", 0.1822, 0.7938, 0.2832], ["Nd", 0.0164, 0.4407, 0.4178], ["O", 0.0517, 0.6023, 0.3452], ["Nd", 0.723, 0.4966, 0.4461], ["O", 0.8995, 0.1973, 0.4286], ["O", 0.3485, 0.7167, 0.2927], ["O", 0.2682, 0.7527, 0.451], ["O", 0.9535, 0.315, 0.3092], ["Nd", 0.4306, 0.8055, 0.3819], ["O", 0.1813, 0.6964, 0.6839], ["O", 0.2953, 0.0387, 0.26], ["Nd", 0.156, 0.1143, 0.3013], ["O", 0.0968, 0.1355, 0.7516], ["O", 0.9275, 0.2174, 0.8376], ["O", 0.5029, 0.8182, 0.6644], ["Nd", 0.4766, 0.6628, 0.8508], ["O", 0.0995, 0.9209, 0.6851], ["Nd", 0.3059, 0.6045, 0.6473], ["O", 0.1076, 0.9382, 0.4666], ["O", 0.3161, 0.7667, 0.5713], ["Nd", 0.9464, 0.9989, 0.6814], ["Nd", 0.6177, 0.7372, 0.716], ["Nd", 0.2031, 0.6761, 0.772], ["O", 0.6413, 0.084, 0.8006], ["Nd", 0.6969, 0.1671, 0.4666], ["O", 0.0955, 0.4688, 0.5039], ["O", 0.8146, 0.7187, 0.4069], ["O", 0.6906, 0.4378, 0.7966], ["Nd", 0.6376, 0.9256, 0.5909], ["Nd", 0.7951, 0.3071, 0.8047], ["O", 0.794, 0.5891, 0.269], ["Nd", 0.8169, 0.6714, 0.8156], ["Nd", 0.064, 0.2908, 0.5556], ["O", 0.3288, 0.4193, 0.8449], ["O", 0.9481, 0.0328, 0.3445], ["Nd", 0.9608, 0.5481, 0.5496], ["O", 0.7975, 0.6768, 0.5219], ["O", 0.3208, 0.0927, 0.8483], ["O", 0.5902, 0.2777, 0.2908], ["Nd", 0.5668, 0.0173, 0.7155], ["Nd", 0.1713, 0.9846, 0.7793], ["O", 0.6506, 0.8601, 0.3338], ["Nd", 0.6191, 0.5679, 0.5853], ["O", 0.0375, 0.7434, 0.7799], ["O", 0.5232, 0.4598, 0.492], ["Nd", 0.3753, 0.2462, 0.5285], ["Nd", 0.7915, 0.1045, 0.3426], ["O", 0.4722, 0.6637, 0.4357], ["O", 0.6174, 0.5578, 0.8802], ["O", 0.7614, 0.9851, 0.7295], ["Nd", 0.9639, 0.3141, 0.6812], ["O", 0.8129, 0.163, 0.604], ["O", 0.6785, 0.7566, 0.8054], ["Nd", 0.3, 0.3069, 0.6702], ["Nd", 0.2721, 0.9004, 0.6345], ["O", 0.8785, 0.9771, 0.5016], ["O", 0.6223, 0.6679, 0.2532], ["Nd", 0.332, 0.6233, 0.511], ["O", 0.2513, 0.0214, 0.5637], ["O", 0.5682, 0.9657, 0.5074], ["O", 0.2874, 0.3496, 0.2761], ["O", 0.2947, 0.7347, 0.8632], ["O", 0.6602, 0.0546, 0.2593], ["O", 0.0607, 0.5683, 0.2415], ["O", 0.7504, 0.3556, 0.5207], ["O", 0.5559, 0.7138, 0.5484], ["O", 0.7714, 0.3528, 0.393], ["O", 0.1985, 0.418, 0.7059], ["O", 0.5884, 0.8903, 0.881], ["Nd", 0.4585, 0.1424, 0.3668], ["O", 0.0739, 0.1867, 0.6343], ["Nd", 0.4558, 0.9893, 0.8514], ["O", 0.0421, 0.8619, 0.316], ["Nd", 0.1346, 0.325, 0.7962], ["O", 0.2174, 0.4704, 0.3815], ["Nd", 0.9953, 0.8834, 0.5459], ["Nd", 0.8104, 0.7843, 0.325], ["O", 0.5103, 0.0521, 0.6282], ["O", 0.0375, 0.4487, 0.6137], ["O", 0.7751, 0.6557, 0.7265], ["Nd", 0.3506, 0.9363, 0.5036], ["Nd", 0.4624, 0.3211, 0.8347], ["H", 0.3853, 0.0994, 0.247], ["H", 0.6311, 0.1206, 0.2541], ["H", 0.7705, 0.6261, 0.2389], ["H", 0.0482, 0.553, 0.2039], ["H", 0.6357, 0.2624, 0.9149], ["H", 0.0135, 0.9585, 0.8735], ["H", 0.6247, 0.543, 0.9174], ["H", 0.241, 0.7108, 0.895]]}, "definitions": "The barrier for holes is the channel's valence edge less the insulator's, and that for electrons is the insulator's conduction edge less the channel's. By our own rule, the glass's valence edge passes over one filled level for every 20 anions, which in oxides usually puts it 0.2 to 0.7 eV under the highest, and with nitrogen can put it further. Its conduction edge passes over up to as many empty levels that are spread over fewer than ten atoms.", "notes_on_the_results": {"caveats": ["Half or more of this design's stacks partly crystallised, so its mean barriers aren't those of a wholly amorphous insulator."]}, "run_times": ["r²SCAN and HSE06 on the channel in our DFT code, 2 runs (3 to 12 atoms): 10 to 58 s each on 16 vCPUs (AMD EPYC).", "melt, quench and vibrations of the glass with PET-MAD, 6 runs (95 atoms): 1,860 to 2,078 s each on 4 vCPUs (AMD EPYC).", "r²SCAN relaxation of the glass in our DFT code, 6 runs (95 atoms): 143 to 691 s each on 16 vCPUs (AMD EPYC, Intel Xeon).", "levels of the glass in our DFT code, once with HSE06 and twice with dielectric-dependent PBE0, 6 runs (95 atoms): 255 to 420 s each on 16 vCPUs (AMD EPYC, Intel Xeon).", "melt and quench of the film with PET-MAD, 16 runs (122 atoms): 848 to 1,740 s each on 4 vCPUs (AMD EPYC, Intel Xeon).", "relaxation of the sheet on the film with PET-MAD and D3, 16 runs (158 atoms): 372 to 625 s each on 4 vCPUs (AMD EPYC).", "r²SCAN+rVV10 relaxation of the stack in our DFT code, 16 runs (158 atoms): 96 to 203 s each on 16 vCPUs (AMD EPYC, Intel Xeon)."]}